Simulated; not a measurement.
{"formula": "ZrNiSn", "space_group": "F-43m", "property": "point defect", "of": {"defect": "B on Sn's site"}, "method": {"name": "HSE06 supercell at one k-point, with the atoms held where r²SCAN left them after a search in PBEsol, and corrected for its size", "program": "VASP 6.6.1, with our DFT code for the band gap and the permittivities, and pydefect 0.10.1 for the correction"}, "notes": ["Charges from +1 to −1 were calculated, in a supercell of 48 atoms whose images lie 10.6 Å apart. There, at one mean-value k-point, away from Γ, VASP relaxed nine defect structures with PBEsol, and then, with r²SCAN, the best at each charge that the defect held. A relaxation stops, often at its first step in the second functional, once it is predicted to gain under 4 meV more in the first or 8 meV in the second, and that gain is counted. One that runs out of steps may have up to 50 meV left. The size correction (after Kumagai and Oba) uses a static permittivity of 25.", "VASP then ran HSE06 on four of the defect's structures and on the perfect cell, with the atoms held. Those are the states that were stable in r²SCAN or might become so, and the hybrid hasn't tested any other charge. The valence-band top is the perfect cell's highest level, moved by r²SCAN's step from its k-point to the true top, and the gap of 0.6 eV is HSE06's by our DFT code. These values leave out spin–orbit coupling, which hardly changes the ground state's gap.", "This method can miss carriers that trap themselves on low-spin Co in its oxides, so it may miss one on Ni here, and a shallow level may in truth be deep.", "Only the nearest neighbours are listed, so longer bonds may be left out.", "A shallow level's depth isn't the hybrid's own, since the model takes its mass and permittivity from the study in r²SCAN.", "The remaining notes are on the crystal's structure and ground state.", "In an intermetallic compound, boride, carbide or silicide of a transition metal, the gap in r²SCAN can be too wide as well as too narrow."], "caution": "Some of these results are doubtful; see the notes after them.", "values": {"host_band_gap_eV": 0.58, "stable_charges": [0, -1], "transition_levels": [{"charges": "0/-1", "above_valence_band_eV": 0.03, "below_conduction_band_eV": 0.55, "kind": "shallow acceptor"}]}, "structure": {"cell": {"a": 6.114}, "sites": [["Zr", "4a", 0, 0, 0], ["Ni", "4c", 0.25, 0.25, 0.25], ["Sn", "4b", 0.5, 0.5, 0.5]], "relaxed_in": "r²SCAN", "starting_structure": "a calculated one from the Materials Project"}, "ground_state": {"method": "r²SCAN", "program": "our DFT code", "energy_above_hull_meV_per_atom": 0, "magnetic_order": "none"}, "notes_on_the_results": {"notes": ["As the Fermi level rises through the gap, the defect's charge goes from 0 to −1. (0/−1) is shallow: no deeper state of its hole was found, and a hydrogen-like model with a calculated band mass of 1.5 free-electron masses binds it by roughly 0.033 eV. No positive state was found to be stable in the gap (though +1 misses by only 0.04 eV).", "Counting from the valence-band top, the study from r²SCAN's energies, in the same gap, has (0/−1) shallow, about 0.033 eV from the valence-band top by a hydrogen-like model.", "At a charge of −1, it has 4 Ni at 2.52 to 2.56 Å and 6 Zr at 2.91 Å, where Sn had 4 Ni at 2.65 Å and 6 Zr at 3.06 Å.", "These further numbers aren't settled. Another state at a charge of 0 isn't counted, since some of the charge is in a band. If it is counted, then by HSE06's own states, at +1, 0 and −1, (0/−1) lies 0.02 eV above the valence-band top. The energy of so spread a hole depends on the cell. At its one k-point, the perfect crystal's highest filled level lies 0.23 eV below the valence-band top, and the hole gains up to 0.14 eV by exchange with itself.", "The remaining notes are on the crystal's structure and ground state.", "Learned potentials relaxed some other structures of this formula and put them higher, and DFT didn't calculate them, so one may still be lower."], "on_the_method": {"known_error": "Only two deep acceptors' levels were checked, which were 0.06 and 0.13 eV deeper than measured."}}, "run_times": {"this_property": ["Our DFT code, r²SCAN single point (3 atoms, 6×6×6 k-mesh): 6 s on 4 vCPUs (Intel Xeon Platinum 8259CL).", "Our DFT code, HSE06 single point with band energies (3 atoms, 7×7×7 k-mesh, bands at 2 k-points): 11 s on 16 vCPUs (AMD EPYC).", "Our DFT code, r²SCAN single point with band energies (3 atoms, 7×7×7 k-mesh, bands at 4 k-points): 3 s on 4 vCPUs (AMD EPYC 9R45).", "Our DFT code, r²SCAN DFPT Γ-point phonons, permittivity and Born charges with their ground state (3 atoms, 7×7×7 k-mesh, further k-points of its own for the field's response): 17 s on 4 vCPUs (Intel Xeon Platinum 8488C).", "pydefect, finite-size charge corrections, 10 runs: 2 s each on 4 vCPUs (Intel Xeon), summing to 20 s.", "Its runs, timed or not, include those on the perfect crystal, and the semilocal search for the defect's structures."]}}